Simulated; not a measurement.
{"material": "amorphous SiO₂/largely crystalline HfO₂ with an oxide layer of 75% Sc and 25% Bi", "family": "dipole layers between amorphous silica and largely crystalline hafnia", "design": {"dopant": "Bi", "codopant": "Sc", "share": 75}, "added_cations_1e14_per_cm2": {"Bi": 1.81, "Sc": 5.44}, "method": "Learned potentials made this structure. NEP89 quenched the two films, and PET-MAD relaxed them, and then, with every mass set to 25 u, melted the middle of the stack at 5000 K, held it at 3200 K for 4.5 ps, cooled it to 1400 K in 9 ps and then to 100 K, and relaxed it. r²SCAN at 500 eV (PAW, Γ point, dipole correction) then relaxed it for up to 12 steps, towards 0.12 eV/Å. Atoms tagged 0 stayed where the potentials put them, and those tagged 2 moved as one body. The undoped stacks' and crystalline oxides' values were calculated beforehand in the DFT code, with the same PAW files. A threshold shift is the vacuum step of a blank, which is the same stack with a layer of HfO₂, less this stack's.", "check_against_measurements": "This method missed its check: for six elements, differences between mean shifts were 0.32 V off, where 0.25 was allowed and predicting no change gives 0.44. That supports a large change's direction, and not its size. The other quantities are unchecked. No measured shift was compared for Bi. Measured with Sc alone, in other stacks: −0.05 V for a whole film of its oxide, with fixed charge taken out (Adachi et al., ECS Transactions 11(4), 157, 2007).", "limits": "There is no silicon channel, gate metal or fixed charge, and the layer was put at the interface by hand. The potentials have no explicit long-range electrostatics. PET-MAD's energies favour large dipoles more than r²SCAN's do, so it probably exaggerates differences between layers. The slab's free faces can set its gap. The melt's height is fixed by an assumed volume for each oxide, which the added thickness mostly repeats.", "note": "This is one small glass. Its step scatters from glass to glass by 0.6 to 1.2 V, depending on the layer, so only the mean of many is a prediction. A state's shares are as the DFT code divides it among the atoms, and another division would give other shares.", "zero_of_the_shifts": "The blank only adds HfO₂ to HfO₂, which should shift nothing, yet its vacuum step lies 0.26 ± 0.05 V from that of the stack with no layer, for an unknown cause. So the zero of these shifts is unsure by about that much, and those from the blank were mostly more negative than the measured ones.", "threshold_shift_of_all_cells_V": {"mean": -0.292, "standard_error": 0.066, "cells": 126, "mean_from_the_stack_with_no_layer": -0.022}, "r2SCAN": {"vacuum_step_hafnia_less_silica_eV": -1.609, "slab_gap_eV": 3.651, "highest_filled_state_shares": {"Si": 0.01, "O": 0.82, "Hf": 0.02, "Sc": 0.03, "Bi": 0.12}, "lowest_empty_state_shares": {"Si": 0.0, "O": 0.44, "Hf": 0.56, "Sc": 0.0, "Bi": 0.0}, "threshold_shift_V": 0.069, "largest_force_left_eV_per_angstrom": 0.249, "dopants": {"Bi": {"effective_coordination_number": 4.25, "oxygen_bond_angstrom": 2.264, "share_of_its_oxygens_on_Si": 0.33, "share_of_its_oxygens_on_Hf": 0.67}, "Sc": {"effective_coordination_number": 4.82, "oxygen_bond_angstrom": 2.075, "share_of_its_oxygens_on_Si": 0.52, "share_of_its_oxygens_on_Hf": 0.44}}, "Si_O_Si_bridges": 40, "oxygens_on_one_Si": 16, "O_O_bonds": 0}, "structure_from_the_learned_potentials": {"cell_angstrom": [10.5, 10.5, 29.0], "elements": "Si O Si O O O O Si Si Si O Si Si O O O O O Si O O O Si Si O O Si O O Si Si O Si O O O O O Si O O Si O O O O O Si Si O O O O Si Si O O O O O O Si Si O O O O Si O Si O O O Hf Hf O Hf Hf O Hf Hf O O O O O O O O O Hf Hf Hf O O O O O O O Hf Hf Hf Hf O O O O Hf O O O Hf O O Hf O O O O O Hf O O O O O Hf O O O O Hf O Hf Hf Hf Hf O O O O O Hf O O Sc O O O Bi Bi O Sc Sc Sc O O Sc O O O Sc O", "tags": "11111001000011011001110101010110000100111000010100101100000111001011101122211121121121111122211112121112121211111212221211212212111211111211122111111111111111111111", "positions_angstrom": [[6.373, 7.116, 9.492], [0.039, 6.536, 16.063], [1.435, 3.876, 10.677], [3.182, 0.676, 12.098], [7.335, 0.461, 9.922], [4.228, 0.771, 6.006], [3.615, 0.023, 8.361], [10.321, 6.377, 10.166], [8.544, 1.323, 6.122], [1.654, 8.799, 6.627], [7.317, 7.693, 6.104], [6.32, 3.353, 6.159], [4.983, 6.066, 11.921], [7.128, 3.237, 10.103], [10.498, 6.438, 8.548], [3.724, 5.895, 10.818], [8.996, 5.647, 10.593], [3.289, 8.769, 6.458], [4.272, 9.977, 6.976], [6.772, 8.549, 10.004], [0.556, 10.103, 12.095], [8.596, 7.652, 17.49], [1.027, 1.058, 5.838], [5.814, 2.998, 9.241], [3.034, 5.487, 8.024], [4.771, 2.012, 10.082], [7.544, 6.204, 6.746], [5.455, 4.769, 12.711], [8.376, 9.32, 7.987], [3.951, 2.058, 11.499], [9.618, 1.081, 15.887], [3.107, 3.1, 7.133], [0.102, 6.146, 6.968], [7.594, 2.522, 5.574], [7.888, 10.376, 5.707], [8.441, 9.429, 11.815], [9.104, 5.886, 6.439], [1.35, 9.315, 8.168], [2.068, 10.198, 11.42], [9.824, 10.323, 9.807], [1.146, 5.562, 10.858], [2.081, 4.222, 7.668], [1.308, 1.248, 7.443], [0.946, 4.78, 6.66], [2.177, 1.953, 5.06], [0.291, 3.119, 11.491], [8.712, 1.345, 7.767], [7.024, 9.792, 11.04], [7.343, 9.203, 6.707], [6.665, 4.953, 6.166], [7.962, 5.747, 15.591], [1.139, 9.95, 5.58], [5.869, 10.127, 12.04], [4.098, 5.709, 9.196], [8.544, 0.18, 8.891], [5.803, 9.532, 7.098], [6.145, 2.661, 7.637], [0.892, 7.412, 6.318], [7.179, 6.339, 8.325], [8.378, 4.04, 13.164], [1.429, 3.69, 9.065], [9.914, 9.408, 11.152], [2.012, 0.276, 8.555], [4.918, 3.121, 5.322], [2.851, 3.296, 11.299], [10.025, 1.533, 5.478], [1.812, 0.62, 10.083], [9.063, 6.338, 16.621], [5.044, 4.433, 9.154], [3.613, 2.255, 5.833], [4.86, 7.103, 8.903], [10.419, 7.873, 10.839], [2.119, 9.755, 22.091], [9.125, 8.083, 23.222], [0.386, 5.647, 21.613], [0.505, 6.022, 19.574], [9.16, 2.818, 21.085], [1.899, 1.946, 16.528], [9.135, 4.657, 22.119], [3.97, 4.233, 18.432], [5.655, 7.183, 18.893], [7.376, 6.838, 23.35], [2.042, 4.768, 13.672], [7.05, 1.074, 20.759], [5.623, 1.691, 22.796], [3.902, 6.144, 19.621], [0.684, 8.666, 19.137], [5.635, 7.87, 17.043], [3.909, 5.514, 15.382], [5.644, 5.216, 17.998], [3.866, 0.356, 22.629], [7.367, 0.355, 22.64], [5.623, 8.092, 23.215], [5.691, 2.843, 18.945], [3.836, 3.723, 20.492], [9.125, 10.102, 19.098], [2.014, 0.148, 17.515], [3.878, 9.278, 23.932], [4.23, 8.7, 19.365], [9.126, 1.687, 22.812], [0.477, 0.237, 18.856], [4.056, 3.863, 14.098], [5.699, 1.986, 16.814], [3.886, 5.65, 21.612], [6.948, 8.695, 19.581], [2.125, 1.691, 22.794], [7.414, 6.082, 19.629], [2.114, 7.184, 21.415], [7.438, 4.162, 18.594], [4.104, 1.077, 20.712], [1.829, 2.674, 18.889], [5.718, 3.384, 15.147], [2.106, 2.735, 20.996], [5.636, 4.664, 22.109], [9.13, 5.108, 17.731], [0.365, 0.353, 22.639], [5.616, 7.184, 21.409], [3.875, 6.836, 23.352], [10.289, 1.46, 17.366], [0.371, 9.273, 23.94], [1.874, 7.333, 14.232], [5.544, 10.159, 19.704], [7.365, 9.276, 23.94], [2.251, 5.265, 17.969], [2.135, 4.661, 22.11], [0.376, 6.832, 23.358], [7.367, 3.702, 20.693], [7.391, 5.648, 21.611], [0.415, 3.74, 20.728], [9.189, 3.088, 19.106], [0.919, 3.766, 16.443], [5.625, 9.756, 22.08], [7.657, 3.872, 14.965], [2.529, 7.598, 16.984], [0.402, 4.198, 18.381], [8.981, 8.207, 19.375], [5.614, 2.71, 21.051], [2.122, 8.087, 23.22], [8.652, 10.319, 15.969], [7.393, 3.038, 16.962], [0.457, 1.178, 20.738], [9.128, 7.18, 21.414], [9.119, 9.751, 22.094], [2.181, 7.259, 18.939], [3.471, 9.414, 14.907], [5.944, 0.247, 17.887], [2.317, 6.996, 12.35], [2.579, 8.695, 11.379], [4.318, 7.102, 12.941], [3.815, 2.726, 17.07], [1.523, 9.007, 15.605], [0.573, 3.097, 13.639], [4.782, 2.306, 12.843], [7.637, 4.536, 11.437], [4.949, 10.364, 13.775], [6.809, 9.49, 16.204], [5.898, 0.685, 15.348], [5.981, 8.729, 14.581], [1.874, 5.737, 15.633], [6.314, 6.278, 10.942], [9.015, 2.377, 15.116], [0.596, 0.932, 15.123], [4.496, 7.582, 15.254], [2.713, 2.428, 14.713]]}, "structure_after_r2SCAN": {"cell_angstrom": [10.5, 10.5, 29.0], "elements": "Si O Si O O O O Si Si Si O Si Si O O O O O Si O O O Si Si O O Si O O Si Si O Si O O O O O Si O O Si O O O O O Si Si O O O O Si Si O O O O O O Si Si O O O O Si O Si O O O Hf Hf O Hf Hf O Hf Hf O O O O O O O O O Hf Hf Hf O O O O O O O Hf Hf Hf Hf O O O O Hf O O O Hf O O Hf O O O O O Hf O O O O O Hf O O O O Hf O Hf Hf Hf Hf O O O O O Hf O O Sc O O O Bi Bi O Sc Sc Sc O O Sc O O O Sc O", "tags": "11111001000011011001110101010110000100111000010100101100000111001011101122211121121121111122211112121112121211111212221211212212111211111211122111111111111111111111", "positions_angstrom": [[6.356, 7.173, 9.448], [-0.356, 6.789, 15.467], [1.271, 3.893, 10.629], [3.152, 0.706, 12.047], [7.322, 0.505, 9.876], [4.228, 0.771, 6.006], [3.615, 0.023, 8.361], [10.306, 6.435, 10.14], [8.544, 1.323, 6.122], [1.654, 8.799, 6.627], [7.317, 7.693, 6.104], [6.32, 3.353, 6.159], [5.108, 6.033, 11.944], [7.069, 3.173, 10.118], [10.498, 6.438, 8.548], [3.823, 5.809, 10.86], [8.957, 5.72, 10.476], [3.289, 8.769, 6.458], [4.272, 9.977, 6.976], [6.717, 8.61, 9.967], [0.552, 10.081, 12.093], [8.299, 7.934, 17.056], [1.027, 1.058, 5.838], [5.779, 2.999, 9.211], [3.034, 5.487, 8.024], [4.626, 2.092, 9.994], [7.544, 6.204, 6.746], [5.79, 4.806, 12.732], [8.376, 9.32, 7.987], [3.804, 2.116, 11.396], [9.27, 1.325, 15.467], [3.107, 3.1, 7.133], [0.102, 6.146, 6.968], [7.594, 2.522, 5.574], [7.888, 10.376, 5.707], [8.385, 9.47, 11.788], [9.104, 5.886, 6.439], [1.35, 9.315, 8.168], [2.055, 10.17, 11.401], [9.818, 10.342, 9.814], [1.104, 5.585, 10.815], [2.081, 4.222, 7.668], [1.308, 1.248, 7.443], [0.946, 4.78, 6.66], [2.177, 1.953, 5.06], [0.027, 3.189, 11.34], [8.712, 1.345, 7.767], [6.976, 9.862, 10.999], [7.343, 9.203, 6.707], [6.665, 4.953, 6.166], [7.528, 6.019, 15.225], [1.139, 9.95, 5.58], [5.796, 10.298, 11.918], [4.114, 5.708, 9.192], [8.544, 0.18, 8.891], [5.803, 9.532, 7.098], [6.145, 2.661, 7.637], [0.892, 7.412, 6.318], [7.179, 6.339, 8.325], [8.477, 4.412, 13.024], [1.388, 3.681, 9.033], [9.875, 9.432, 11.158], [2.012, 0.276, 8.555], [4.918, 3.121, 5.322], [2.656, 3.314, 11.312], [10.025, 1.533, 5.478], [1.791, 0.622, 10.079], [8.719, 6.62, 16.166], [5.107, 4.479, 9.097], [3.613, 2.255, 5.833], [4.829, 7.127, 8.903], [10.38, 7.904, 10.837], [1.783, 10.106, 21.704], [8.789, 8.435, 22.834], [0.05, 5.998, 21.225], [-0.038, 6.477, 19.217], [8.833, 3.169, 20.723], [1.571, 2.219, 16.288], [8.799, 5.009, 21.731], [3.684, 4.769, 17.672], [5.357, 7.546, 18.612], [7.04, 7.19, 22.962], [1.976, 5.112, 13.476], [6.727, 1.435, 20.383], [5.287, 2.043, 22.408], [3.604, 6.503, 19.214], [0.346, 9.042, 18.895], [5.293, 8.24, 16.768], [3.456, 5.392, 15.737], [5.468, 5.655, 17.646], [3.53, 0.707, 22.241], [7.031, 0.707, 22.252], [5.287, 8.443, 22.827], [5.46, 3.242, 18.544], [3.479, 4.062, 20.049], [8.752, 10.345, 18.635], [1.551, 0.332, 17.088], [3.542, 9.629, 23.544], [3.945, 9.081, 19.071], [8.79, 2.039, 22.424], [0.037, 0.592, 18.494], [3.655, 3.954, 13.891], [5.415, 2.263, 16.591], [3.55, 6.002, 21.224], [6.677, 9.011, 19.279], [1.789, 2.043, 22.406], [7.199, 6.455, 19.262], [1.778, 7.536, 21.027], [7.135, 4.52, 18.217], [3.758, 1.439, 20.332], [1.266, 2.746, 18.5], [5.269, 3.683, 15.045], [1.807, 3.044, 20.549], [5.3, 5.016, 21.721], [8.847, 5.406, 17.284], [0.029, 0.705, 22.251], [5.28, 7.535, 21.021], [3.539, 7.188, 22.964], [9.863, 1.758, 16.948], [0.035, 9.625, 23.552], [2.079, 7.583, 14.164], [5.288, 10.478, 19.4], [7.029, 9.628, 23.552], [1.785, 5.57, 17.857], [1.799, 5.013, 21.722], [0.04, 7.184, 22.971], [7.037, 4.063, 20.334], [7.055, 5.999, 21.224], [0.108, 4.108, 20.297], [8.828, 3.383, 18.744], [0.638, 4.067, 16.137], [5.289, 10.108, 21.692], [7.174, 4.174, 14.605], [2.099, 7.907, 16.759], [0.014, 4.475, 18.059], [8.717, 8.424, 18.987], [5.247, 3.092, 20.634], [1.786, 8.438, 22.832], [8.45, 10.474, 15.524], [7.126, 3.392, 16.555], [0.021, 1.509, 20.388], [8.792, 7.532, 21.026], [8.783, 10.102, 21.706], [1.785, 7.592, 18.702], [3.263, 9.828, 14.769], [5.742, 0.529, 17.592], [2.352, 6.925, 12.327], [2.607, 8.684, 11.349], [4.349, 6.928, 13.026], [3.467, 2.844, 16.993], [1.276, 9.366, 15.31], [-0.079, 3.438, 13.48], [4.633, 2.495, 12.714], [7.626, 4.611, 11.272], [4.777, 10.692, 13.588], [6.594, 9.775, 15.968], [5.778, 1.008, 15.097], [5.7, 9.024, 14.357], [1.536, 6.033, 15.434], [6.343, 6.348, 10.901], [8.564, 2.562, 14.65], [0.264, 1.336, 14.715], [4.198, 7.98, 15.036], [2.567, 2.555, 14.56]]}, "run_times": ["melt and quench of 2 cells with the learned potential PET-MAD, 64 runs (164 atoms): 3,296 to 5,388 s each on 4 vCPUs (AMD EPYC).", "r²SCAN relaxation, 126 runs (164 atoms): 92 to 1,962 s each on 16 vCPUs (AMD EPYC, Intel Xeon).", "HSE06 single point, 4 runs (164 atoms): 405 to 858 s each on 16 vCPUs (AMD EPYC, Intel Xeon)."]}